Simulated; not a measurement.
{"formula": "SrNb2F11", "space_group": "Ibam", "property": "Raman spectrum", "method": {"name": "harmonic modes at Γ, from force constants by displacements in r²SCAN", "program": "The DFT code, with our own scripts for the modes and their symmetries", "known_error": "In our tests on 8 metals, half of 23 measured Raman lines were met within 2.1%, but three were 13 to 15% off."}, "notes": ["Only a few kinds of bond are examined in naming a mode's motion, so it may also stretch others.", "The lines' areas aren't calculated.", "Scattering by magnons is left out.", "A negative frequency is an imaginary one.", "The k-points can move a metal's low modes far: in our tests a denser mesh raised one by half in one metal, and made a large imaginary one real in another.", "The remaining notes are on the crystal's structure and ground state.", "Without a U, r²SCAN can turn an insulating oxide or halide with moments into a metal.", "r²SCAN can give a metal moments that are too large, or that the real one lacks, and can choose the wrong order."], "caution": "Some of these results are doubtful; see the notes after them.", "values": {"lines_allowed_by_symmetry": 39, "strongest_line_cm-1": null, "strongest_line_percent_of_area": null, "strongest_line_efficiency_1e-9_per_cm_per_sr": null, "total_efficiency_1e-9_per_cm_per_sr": null, "lines": [{"frequency_cm-1": -39, "symmetry": "B3g", "kinetic_energy_and_motion": "F 98%"}, {"frequency_cm-1": 2, "symmetry": "B2g", "kinetic_energy_and_motion": "F 62%, Nb 26%"}, {"frequency_cm-1": 72, "symmetry": "B2g", "kinetic_energy_and_motion": "F 85%"}, {"frequency_cm-1": 77, "symmetry": "B3g", "kinetic_energy_and_motion": "F 94%"}, {"frequency_cm-1": 84, "symmetry": "Ag", "kinetic_energy_and_motion": "F 71%, Nb 29%"}, {"frequency_cm-1": 103, "symmetry": "Ag", "kinetic_energy_and_motion": "F 90%"}, {"frequency_cm-1": 104, "symmetry": "B3g", "kinetic_energy_and_motion": "Sr 64%, Nb 20%, F 17%"}, {"frequency_cm-1": 105, "symmetry": "B1g", "kinetic_energy_and_motion": "Sr 55%, Nb 25%, F 20%"}, {"frequency_cm-1": 131, "symmetry": "B2g", "kinetic_energy_and_motion": "Sr 65%, F 35%"}, {"frequency_cm-1": 133, "symmetry": "B3g", "kinetic_energy_and_motion": "F 70%, Sr 16%"}, {"frequency_cm-1": 134, "symmetry": "B1g", "kinetic_energy_and_motion": "F 89%"}, {"frequency_cm-1": 164, "symmetry": "B1g", "kinetic_energy_and_motion": "F 58%, Nb 22%, Sr 20%"}, {"frequency_cm-1": 186, "symmetry": "Ag", "kinetic_energy_and_motion": "F 75%, Nb 25%"}, {"frequency_cm-1": 187, "symmetry": "B2g", "kinetic_energy_and_motion": "F 93%"}, {"frequency_cm-1": 199, "symmetry": "B1g", "kinetic_energy_and_motion": "F 79%"}, {"frequency_cm-1": 213, "symmetry": "Ag", "kinetic_energy_and_motion": "F 53%, Nb 47%"}, {"frequency_cm-1": 218, "symmetry": "B3g", "kinetic_energy_and_motion": "F 97%"}, {"frequency_cm-1": 222, "symmetry": "B1g", "kinetic_energy_and_motion": "F 94%"}, {"frequency_cm-1": 223, "symmetry": "B2g", "kinetic_energy_and_motion": "F 92%"}, {"frequency_cm-1": 243, "symmetry": "B3g", "kinetic_energy_and_motion": "F 51%, Nb 32%, Sr 17%"}, {"frequency_cm-1": 259, "symmetry": "B2g", "kinetic_energy_and_motion": "F 81%"}, {"frequency_cm-1": 263, "symmetry": "Ag", "kinetic_energy_and_motion": "F 66%, Nb 34%"}, {"frequency_cm-1": 278, "symmetry": "B1g", "kinetic_energy_and_motion": "F 65%, Nb 29%"}, {"frequency_cm-1": 285, "symmetry": "Ag", "kinetic_energy_and_motion": "F 77%, Nb 23%"}, {"frequency_cm-1": 311, "symmetry": "B2g", "kinetic_energy_and_motion": "F 82%"}, {"frequency_cm-1": 324, "symmetry": "B1g", "kinetic_energy_and_motion": "F 84%, Nb 16%"}, {"frequency_cm-1": 327, "symmetry": "B3g", "kinetic_energy_and_motion": "F 100%"}, {"frequency_cm-1": 341, "symmetry": "Ag", "kinetic_energy_and_motion": "F 100%"}, {"frequency_cm-1": 362, "symmetry": "B1g", "kinetic_energy_and_motion": "F 54%, Nb 45%"}, {"frequency_cm-1": 426, "symmetry": "B1g", "kinetic_energy_and_motion": "F 99%; stretches Nb–F"}, {"frequency_cm-1": 446, "symmetry": "Ag", "kinetic_energy_and_motion": "F 98%; stretches Nb–F"}, {"frequency_cm-1": 480, "symmetry": "B3g", "kinetic_energy_and_motion": "F 100%; stretches Nb–F"}, {"frequency_cm-1": 486, "symmetry": "B2g", "kinetic_energy_and_motion": "F 99%; stretches Nb–F"}, {"frequency_cm-1": 514, "symmetry": "B1g", "kinetic_energy_and_motion": "F 89%; stretches Nb–F"}, {"frequency_cm-1": 525, "symmetry": "Ag", "kinetic_energy_and_motion": "F 72%, Nb 28%; stretches Nb–F"}, {"frequency_cm-1": 561, "symmetry": "B3g", "kinetic_energy_and_motion": "F 73%, Nb 27%; stretches Nb–F"}, {"frequency_cm-1": 561, "symmetry": "B1g", "kinetic_energy_and_motion": "F 69%, Nb 31%; stretches Nb–F"}, {"frequency_cm-1": 571, "symmetry": "B2g", "kinetic_energy_and_motion": "F 72%, Nb 28%; stretches Nb–F"}, {"frequency_cm-1": 641, "symmetry": "Ag", "kinetic_energy_and_motion": "F 98%; stretches Nb–F"}], "optical_modes_by_where_symmetry_allows_them": {"Raman": "10Ag + 11B1g + 9B2g + 9B3g", "infrared": "9B1u + 12B2u + 12B3u", "neither Raman nor infrared": "9Au"}}, "structure": {"cell": {"a": 7.682, "b": 10.006, "c": 11.189}, "sites": [["Sr", "4a", 0, 0, 0.25], ["Nb", "8j", 0.1315, 0.3202, 0], ["F", "4d", 0.5, 0, 0], ["F", "8j", 0.135, 0.7166, 0], ["F", "16k", 0.0971, 0.1926, 0.1284], ["F", "16k", 0.2445, 0.0764, 0.3801]], "relaxed_in": "r²SCAN", "starting_structure": "a calculated one from the Alexandria database"}, "ground_state": {"method": "r²SCAN", "program": "dft", "energy_above_hull_meV_per_atom": 29, "magnetic_order": "ferromagnetic", "kind_of_order_is_decided_in_this_method": false}, "notes_on_the_results": {"notes": ["In r²SCAN the crystal has no gap, so any laser would be in resonance.", "The lowest frequency is too near zero to tell whether the crystal would distort, since for such a vibration a real one under 54 cm⁻¹ can't be told from an imaginary one.", "An imaginary mode, B1u at 43i cm⁻¹, isn't Raman-active, and so isn't among the lines.", "Its harmonic spectrum, by frozen waves, has a mode of 43i cm⁻¹ at Γ, so the crystal may distort at 0 K, and all of this is for the undistorted structure. r²SCAN can invent an imaginary mode in a magnetic metal: in our test it gave a stable ferromagnet (hcp Co) a large one, in two programs.", "The remaining notes are on the crystal's structure and ground state.", "The magnetic order is undecided, since the lowest states are too close to rank with confidence."]}, "run_times": {"this_property": ["r²SCAN finite-difference Γ-point phonons with their ground state (28 atoms, 256 k-points, spin-polarised): 83 min on 16 vCPUs (Intel Xeon)."]}}